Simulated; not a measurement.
{"guest": "Mo", "face": "Cu(111)", "about": "Mo in place of Cu, from the face inwards. That bears on whether it gathers at the face of a growing film of Cu, or is buried in it.", "method": "Plane-wave PAW DFT in VASP 6.6.1, with its usual datasets at 450 eV. rev-vdW-DF2 made the structures, from the proposals of the learned potential PET-MAD. RPBE, BEEF-vdW and r²SCAN+rVV10 are single points on those, with all lengths scaled to each one's own lattice. The face is an ideal one, in a small cell with no other defect, and energies are electronic unless they say otherwise. The slab is Cu54, 10.4 Å thick with its lowest 18 atoms held, in a cell of 0.51 nm² by 23.9 Å. Its k-mesh is 3×3 for structures and 7×7 for energies, which are extrapolated from a Gaussian smearing of 0.2 eV, and have a dipole correction. The slab's runs have no spin, and each state was tested for a magnet from one start in rev-vdW-DF2. Against rev-vdW-DF2's, lengths are +2.0% in RPBE, +1.6% in BEEF-vdW, -1.0% in r²SCAN+rVV10. The guest is counted from solid Mo, and the atom that it replaces from solid Cu.", "search": "One Cu atom was replaced in each of 3 of its planes. At each site, PET-MAD relaxed 32 starts up to 1.5 Å off the site, and DFT the lowest one or two that stayed within 2.4 Å of it and left the other atoms on theirs. Any structure in which whole planes of the film had slid was set aside, even if lower, since these values are for the unfaulted film. The guest may be lower between the atoms, on top of the face, or where a neighbour has filled the site, none of which is sought here, and nor is any barrier.", "known_errors": ["Our check against measurements, mostly quoted ones, had only lone atoms in pure metals, with no halogen and only two on a lattice site. It added the interstitials' zero-point energies. For the deepest H's energy against the enthalpy of solution in the bulk, in 14 cases (H), rev-vdW-DF2 was off by a mean 0.11 eV (24% of their mean size), and by 21% in the changes between them, which met our mark. The first figure is 42% in RPBE, 52% in BEEF-vdW and 23% in r²SCAN+rVV10. For the face's state against the deepest, beside the enthalpy of segregation, in 15 cases (C, S, Si and H), rev-vdW-DF2 was off by a mean 0.29 eV (23% of their mean size), and by 56% in the changes between them, which missed our mark. The first figure is 25% in RPBE, 25% in BEEF-vdW and 30% in r²SCAN+rVV10. Those on a lattice site were off by 0.70 eV (50%) and 0.75 eV (79%), against measurements that we had marked beforehand as weak.", "In random samples, the differences between a case's states and tops moved by a mean 0.01 eV (1% of their mean size) and at most 0.10 eV, in 174 cases, with two more k-points each way in rev-vdW-DF2. Lone atoms' formation energies then moved by a mean 0.01 eV (1% of their mean size) and at most 0.14 eV, in 171 cases. The Bader charges' grid wasn't tested.", "Our DFT code, a second code with its own datasets, differed on the energies between states and tops by a mean 0.02 eV (1% of their mean size) and at most 0.14 eV, in 122 cases, and in r²SCAN+rVV10 by a mean 0.02 eV (1% of their mean size) and at most 0.15 eV, in 122 cases. It didn't repeat the formation energies.", "On lattice sites, a larger slab moved those differences in rev-vdW-DF2 by a mean 0.11 eV (13% of their mean size) and at most 0.53 eV, in 18 cases, and the formation energies by a mean 0.09 eV (5% of their mean size) and at most 0.59 eV, in 20 cases.", "Between the atoms, a larger slab moved those differences in rev-vdW-DF2 by a mean 0.08 eV (4% of their mean size) and at most 0.37 eV, in 9 cases, and the formation energies by a mean 0.05 eV (4% of their mean size) and at most 0.20 eV, in 9 cases.", "With three times the starts, on the same potential, 1 of 119 states and 1 of 15 tops were new or over 0.05 eV lower."], "sites": [{"site_under_the_outermost_atoms_Å": 0.0, "the_guest_lies": "in the site", "formation_energy_eV": {"rev-vdW-DF2": 2.29, "RPBE": 2.27, "BEEF-vdW": 2.37, "r²SCAN+rVV10": 2.37, "range": "0.10 eV, 4% of their mean size", "signs": "agree"}, "energy_over_that_at_4.1_Å_eV": {"rev-vdW-DF2": 0.44, "RPBE": 0.47, "BEEF-vdW": 0.52, "r²SCAN+rVV10": 0.35, "range": "0.17 eV, 38% of their mean size", "signs": "agree"}, "in_rev-vdW-DF2": {"move_off_the_site_Å": 0.02, "height_over_the_clean_face's_outermost_atoms_Å": 0.02, "nearest_neighbours_Å": {"Cu": [2.57, 2.57, 2.57, 2.57, 2.57, 2.57, 2.57, 2.57, 2.57]}, "bader_charge_e": 0.44, "largest_move_of_a_film_atom_Å": 0.05, "it_and_its_neighbours_Å": "Mo 0.00 0.00 0.02; Cu 2.57 0.00 0.04; Cu 1.28 2.22 0.04; Cu 0.00 -1.48 -2.08; Cu -1.28 0.74 -2.08; Cu -2.57 0.00 0.04; Cu -1.28 -2.22 0.04; Cu 1.28 -2.22 0.04; Cu -1.29 2.22 0.04; Cu 1.28 0.74 -2.08"}}, {"site_under_the_outermost_atoms_Å": 2.1, "the_guest_lies": "in the site", "formation_energy_eV": {"rev-vdW-DF2": 1.93, "RPBE": 1.89, "BEEF-vdW": 1.96, "r²SCAN+rVV10": 2.1, "range": "0.21 eV, 11% of their mean size", "signs": "agree"}, "energy_over_that_at_4.1_Å_eV": {"rev-vdW-DF2": 0.09, "RPBE": 0.09, "BEEF-vdW": 0.1, "r²SCAN+rVV10": 0.08, "range": "0.02 eV, of values near zero", "signs": "agree"}, "in_rev-vdW-DF2": {"move_off_the_site_Å": 0.09, "height_over_the_clean_face's_outermost_atoms_Å": -1.96, "nearest_neighbours_Å": {"Cu": [2.56, 2.56, 2.56, 2.58, 2.58, 2.58, 2.58, 2.58, 2.58, 2.64, 2.64, 2.64]}, "bader_charge_e": 0.5, "largest_move_of_a_film_atom_Å": 0.12, "it_and_its_neighbours_Å": "Mo 0.00 0.00 -1.96; Cu 0.00 1.50 0.11; Cu 1.30 -0.75 0.11; Cu -1.30 -0.75 0.11; Cu -2.57 0.00 -2.04; Cu 2.57 0.00 -2.04; Cu -1.28 2.23 -2.04; Cu -1.29 -2.23 -2.04; Cu 1.28 2.23 -2.04; Cu 1.29 -2.23 -2.04; Cu -1.28 0.74 -4.15; Cu 0.00 -1.48 -4.15; Cu 1.28 0.74 -4.15"}}, {"site_under_the_outermost_atoms_Å": 4.1, "the_guest_lies": "in the site", "formation_energy_eV": {"rev-vdW-DF2": 1.85, "RPBE": 1.8, "BEEF-vdW": 1.85, "r²SCAN+rVV10": 2.01, "range": "0.21 eV, 11% of their mean size", "signs": "agree"}, "in_rev-vdW-DF2": {"move_off_the_site_Å": 0.06, "height_over_the_clean_face's_outermost_atoms_Å": -4.09, "nearest_neighbours_Å": {"Cu": [2.57, 2.57, 2.57, 2.57, 2.57, 2.57, 2.59, 2.59, 2.59, 2.61, 2.61, 2.61]}, "bader_charge_e": 0.48, "largest_move_of_a_film_atom_Å": 0.09, "it_and_its_neighbours_Å": "Mo 0.00 0.00 -4.09; Cu 1.29 -2.23 -4.12; Cu 2.57 0.00 -4.12; Cu 1.28 2.23 -4.12; Cu -2.57 0.00 -4.12; Cu -1.28 2.23 -4.12; Cu -1.29 -2.23 -4.12; Cu 0.00 1.49 -1.97; Cu 1.29 -0.75 -1.97; Cu -1.29 -0.74 -1.97; Cu 0.00 -1.48 -6.24; Cu -1.28 0.74 -6.24; Cu 1.28 0.74 -6.24"}}], "doubts": ["Some of these results are doubtful; see the notes after them."], "notes_on_the_results": {"doubts": ["The state at 0.0 Å is 0.03 eV lower with spin in rev-vdW-DF2, with a moment of 2.2 μB. Every method's energy includes that gain, and the structure wasn't relaxed with it."]}, "run_times": ["rev-vdW-DF2 single points on a crystal at several volumes in VASP, 2 runs (1 atoms): 353 to 406 s each on 16 vCPUs (AMD EPYC).", "RPBE single points on a crystal at several volumes in VASP, 2 runs (1 atoms): 24 to 25 s each on 16 vCPUs (AMD EPYC).", "BEEF-vdW single points on a crystal at several volumes in VASP, 2 runs (1 atoms): 333 to 420 s each on 16 vCPUs (AMD EPYC).", "r²SCAN+rVV10 single points on a crystal at several volumes in VASP, 2 runs (1 atoms): 81 to 94 s each on 16 vCPUs (AMD EPYC).", "a search with the learned potential PET-MAD, 4 runs (54 atoms): 42 to 48 s each on 16 vCPUs (AMD EPYC, Intel Xeon).", "rev-vdW-DF2 relaxation of a slab in VASP, with the learned potential PET-MAD choosing the steps, 5 runs (54 atoms): 491 to 705 s each on 16 vCPUs (AMD EPYC, Intel Xeon).", "rev-vdW-DF2 single point on a slab in VASP, with Bader's charges by critic2, 4 runs (54 atoms): 702 to 1,121 s each on 16 vCPUs (AMD EPYC, Intel Xeon).", "RPBE, BEEF-vdW and r²SCAN+rVV10 single points on a slab in VASP, 4 runs (54 atoms): 5,267 to 10,791 s each on 16 vCPUs (AMD EPYC, Intel Xeon).", "rev-vdW-DF2 test for spin in VASP, 4 runs (54 atoms): 940 to 1,473 s each on 16 vCPUs (AMD EPYC, Intel Xeon)."]}